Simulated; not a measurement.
{"formula": "K2CeSi3O9", "space_group": "P6_3/m", "property": "spin–orbit splittings at the band edges", "method": {"name": "r²SCAN with spin–orbit coupling", "program": "dft", "known_error": "In our tests on 11 semiconductors with no atom heavier than tellurium, r²SCAN's split-off energies were typically 5% under the measured ones (in Carrier and Wei, arXiv:cond-mat/0403409), while its gaps are usually too narrow, and its spin splittings have had only one test against measurement (Sakano et al., arXiv:1205.3005)."}, "notes": ["The bands, and so the gap, were made self-consistent with spin–orbit coupling, with no atom moved.", "The crystal has an inversion, which with time reversal keeps every level twofold, so no band's spins are split.", "The remaining notes are on the crystal's structure and ground state.", "The gap in r²SCAN is typically 20 to 30% too narrow, by our tests."], "values": {"r²SCAN_gap_without_the_coupling_eV": 2.38, "r²SCAN_gap_with_the_coupling_eV": 2.31, "valence_top_at": "M", "conduction_bottom_at": "M", "valence_spin_splitting_meV": 0, "valence_spin_splitting_coefficient_α_eV_Å": 0, "conduction_spin_splitting_meV": 0, "conduction_spin_splitting_coefficient_α_eV_Å": 0}, "structure": {"cell": {"a": 7.074, "c": 10.53}, "sites": [["K", "4f", "1/3", "2/3", 0.0517], ["Ce", "2b", 0, 0, 0], ["Si", "6h", 0.3955, 0.1202, 0.25], ["O", "6h", 0.481, 0.3833, 0.25], ["O", "12i", 0.0106, 0.7435, 0.6204]], "relaxed_in": "r²SCAN", "starting_structure": "a guess, made by putting other elements into another crystal's structure, and relaxing or resizing it with learned potentials"}, "ground_state": {"method": "r²SCAN", "program": "dft", "energy_above_hull_meV_per_atom": 0, "magnetic_order": "none"}, "notes_on_the_results": {"notes": ["Without the coupling, neither edge is a threefold level that lies clear of the other bands, so no split-off energy is given."]}, "run_times": {"this_property": ["r²SCAN+SOC single point with band energies (30 atoms, 48 k-points, with a search for the band edges over many further k-points): 34 s on 16 vCPUs (Intel Xeon)."]}}